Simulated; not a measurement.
{"formula": "YInSe3", "space_group": "R3m", "property": "effective masses", "method": {"name": "r²SCAN+rVV10 without spin–orbit coupling or phonons, as the bare bands' conductivity masses, averaged over each edge's carriers at 300 K", "program": "The DFT code and BoltzTraP2 26.3.1", "known_error": "In our tests against HSE06 with spin–orbit coupling, r²SCAN's mean masses were 8% off for the electrons of 12 semiconductors and 13% off for the holes of nine, which were mostly too light."}, "notes": ["A carrier's mass is the harmonic mean over directions.", "The distance to the next band is the least at one k-point, among the states within 0.1 eV of the edge.", "Spin–orbit coupling on its heavy atoms can change the masses markedly.", "Spin–orbit coupling splits a degenerate valence top, and can make the holes' density-of-states mass lighter."], "caution": "The crystal's structure or ground state is in some doubt; see the notes after the results.", "structure": {"cell": {"a": 4.14, "c": 29.108}, "sites": [["Y", "3a", 0, 0, 0], ["In", "3a", 0, 0, 0.4784], ["Se", "3a", 0, 0, 0.1835], ["Se", "3a", 0, 0, 0.3912], ["Se", "3a", 0, 0, 0.6182]], "relaxed_in": "r²SCAN+rVV10", "starting_structure": "a calculated one from the Alexandria database"}, "values": {"electron_mass_mₑ": 0.21, "electron_mass_within_layers_mₑ": 0.21, "electron_density_of_states_mass_mₑ": 0.2, "effective_density_of_conduction_states_at_300_K_per_cm3": 2.3e+18, "conduction_bottom_at": "Γ", "distance_to_the_next_conduction_band_eV": 2.44, "hole_mass_mₑ": 1.0, "hole_masses_by_direction_mₑ": {"in the ab plane": 0.72, "along c": 12}, "hole_density_of_states_mass_mₑ": 2.3, "effective_density_of_valence_states_at_300_K_per_cm3": 8.6e+19, "valence_top_at": "Γ", "distance_to_the_next_valence_band_eV": 0.0}, "ground_state": {"method": "r²SCAN+rVV10", "program": "dft", "energy_above_hull_meV_per_atom": 27, "magnetic_order": "none"}, "notes_on_the_results": {"notes": ["Two bands meet at the valence top, to within 5 meV.", "The remaining notes are on the crystal's structure and ground state.", "At its size, the gap in r²SCAN+rVV10 is typically 20 to 40% too narrow, by our tests, and can be under half the real one."]}, "run_times": {"this_property": ["r²SCAN+rVV10 single point with band energies, 4 runs (5 atoms, 100 k-points): from 11 s (bands at 49 k-points) to 15 s (bands at 90 k-points) on 4 vCPUs (AMD EPYC), summing to 51 s.", "r²SCAN+rVV10 single point with band energies, 2 runs (5 atoms, 100 k-points, bands at 320 k-points): 11 to 12 s each on 16 vCPUs (AMD EPYC).", "BoltzTraP2, band interpolation and Boltzmann transport (5 atoms, 4 bands, 231 irreducible k-points): 21 s on 4 vCPUs (AMD EPYC).", "Together these used 11 vCPU-minutes."]}}